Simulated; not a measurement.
{"formula": "MnAlF5", "space_group": "C2/c", "property": "Bader charges", "method": {"name": "r²SCAN+U (U = 1.7 eV on Mn), with Bader's analysis of the density", "program": "our DFT code", "known_error": "In our tests on over 100 crystals, our DFT code's and VASP's mean charges of an element differed by 0.01 e in the median, and by about 0.3 e at most, in perchlorates, where our DFT code's match a calculation with all the electrons."}, "notes": ["A Bader charge is not an oxidation state: in a salt it's usually smaller, and in an alloy it also counts how the atoms share the space.", "Our own script averages the atoms' charges, and gives any maximum of the density on a bond between two like atoms of a non-metal or metalloid to those atoms.", "The remaining notes are on the crystal's structure and ground state.", "In our tests on five chlorides and bromides, the gap in r²SCAN with a U was up to 1.5 eV too narrow. We have tested no fluoride, whose gap may be several eV too narrow.", "r²SCAN+U can choose the wrong magnetic order, or give one to a crystal that really has none."], "structure": {"cell": {"a": 8.4, "b": 6.174, "c": 7.171, "beta": 115.35}, "sites": [["Mn", "4e", 0, 0.4671, 0.25], ["Al", "4a", 0, 0, 0], ["F", "4e", 0, 0.0544, 0.25], ["F", "8f", 0.015, 0.2905, 0.9776], ["F", "8f", 0.2327, 0.0234, 0.6198]], "relaxed_in": "r²SCAN+U (U = 1.7 eV on Mn)", "starting_structure": "a calculated one from the Open Quantum Materials Database"}, "values": {"mean_charges_e": {"Mn": 1.69, "Al": 2.65, "F": -0.87}, "mean_basin_volumes_Å3": {"Mn": 10.1, "Al": 3.0, "F": 14.2}}, "ground_state": {"method": "r²SCAN+U", "program": "our DFT code", "energy_above_hull_meV_per_atom": 13, "magnetic_order": "antiferromagnetic"}, "run_times": {"this_property": ["Our DFT code, r²SCAN+U single point with Bader charges (14 atoms, 245 k-points, spin-polarised): 31 s on 16 vCPUs (AMD EPYC)."]}}